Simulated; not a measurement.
{"formula": "Fe3OF7", "space_group": "Cc", "property": "magnetic ground state among collinear orders", "method": {"name": "r²SCAN+U (U = 2.5 eV on Fe)", "program": "dft", "known_error": "On oxides and halides with a U in our tests, it told rightly whether a magnet has a net moment or is an antiferromagnet in 158 of 184, missed measured ordered moments by 0.3 μB on average, and gave an order to 10 of 11 that really have none. Its competing phases and elements may have used any of our builds. Put on one zero, their energies agreed within 0.13 meV per atom in nine of ten, but about one magnetic run in fifty ended in another state."}, "notes": ["The moments are spins alone, and a site's is that within a sphere whose radius is about 0.4 of its atom's shortest bond.", "A label such as Fe1 counts that element's sites, in the structure's order.", "In our tests on five chlorides and bromides, the gap in r²SCAN with a U was up to 1.5 eV too narrow. We have tested no fluoride, whose gap may be several eV too narrow."], "caution": "Some of these results are doubtful; see the notes after them.", "values": {"magnetic_order": "antiferromagnetic", "kind_of_order_is_decided_in_this_method": true, "net_moment_μB_per_formula_unit": 0.0, "site_moments_μB": {"Fe1": [3.99, -3.99], "Fe2": [4.02, -4.02], "Fe3": [3.97, -3.97], "O": [0.12, -0.12], "F3": [0.04, -0.04], "F4": [0.16, -0.16], "F6": [0.05, -0.05], "F7": [0.18, -0.18]}, "list_of_orders": [{"order": "spins opposed in all of the Fe1–Fe3 pairs at 2.91 Å, all of the Fe2–Fe3 pairs at 2.94 Å, none of the Fe1–Fe3 pairs at 3.14 Å and all of the Fe1–Fe2 pairs at 3.16 Å", "energy_meV_per_magnetic_atom": -19.3}, {"order": "spins opposed in all of the Fe1–Fe3 pairs at 2.91 Å, all of the Fe2–Fe3 pairs at 2.94 Å, half of the Fe1–Fe3 pairs at 3.14 Å and all of the Fe1–Fe2 pairs at 3.16 Å", "energy_meV_per_magnetic_atom": -19.1}, {"order": "the ground state's order (spins opposed in all of the Fe1–Fe3 pairs at 2.91 Å, all of the Fe2–Fe3 pairs at 2.94 Å, all of the Fe1–Fe3 pairs at 3.14 Å and all of the Fe1–Fe2 pairs at 3.16 Å)", "energy_meV_per_magnetic_atom": -18.7}, {"order": "parallel spins", "energy_meV_per_magnetic_atom": 0}]}, "structure": {"cell": {"a": 10.692, "b": 5.72, "c": 10.39, "beta": 109.52}, "sites": [["Fe", "4a", 0, 0.0057, 0], ["Fe", "4a", 0.002, 0.2815, 0.2654], ["Fe", "4a", 0.2429, 0.2288, 0.5051], ["O", "4a", 0.1082, 0.0379, 0.3885], ["F", "4a", 0.0913, 0.2432, 0.1324], ["F", "4a", 0.1237, 0.2288, 0.6147], ["F", "4a", 0.1318, 0.4831, 0.3874], ["F", "4a", 0.366, 0.0243, 0.6397], ["F", "4a", 0.3676, 0.263, 0.4061], ["F", "4a", 0.3813, 0.4673, 0.6254], ["F", "4a", 0.3928, 0.2605, 0.8822]], "relaxed_in": "r²SCAN+U (U = 2.5 eV on Fe)", "starting_structure": "a calculated one from the Alexandria database"}, "ground_state": {"method": "r²SCAN+U", "program": "dft", "energy_above_hull_meV_per_atom": 149}, "notes_on_the_results": {"notes": ["By their coarse meshes of k-points, the list's energies can be several meV off.", "Spins are opposed in all of the Fe1–Fe3 pairs at 2.91 Å and in all of the Fe2–Fe3 pairs at 2.94 Å.", "No state is clearly lower than this one, of those found from 30 collinear starts. The list's distances and energies, per Fe, are from rougher runs with fewer k-points, on the structure relaxed from parallel spins. With the two compared states relaxed and with the full k-points, this state lies 23 meV per Fe below parallel spins. The list leaves out further states, from −17.9 up."]}}